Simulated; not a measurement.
{"material": "Os(0001) on Y₂SiO₅(−111) (X2 oxyorthosilicate structure)", "family": "metal films on oxides and halides", "design": {"metal": "Os(0001)", "substrate": "Y2SiO5(-111)"}, "interface": "Os(0001) on Y₂SiO₅(−111) (X2 oxyorthosilicate structure)", "metal_structure": "hcp", "model": "A clean film on a clean face, at 0 K. It is strained to a common cell with at least six of its atoms to a layer, and never to a smaller one or a multiple of that, even where the two lattices match, so it usually meets the face at many different sites. The work of adhesion is the work to part them, or twice the metal's surface energy if that is less. The contact angle follows from it by the Young–Dupré equation.", "method": "r²SCAN+rVV10 with PAW at 450 eV, in the DFT code. The learned potential PET-MAD searched for the face's reconstruction and the film's placing, and DFT relaxed the lowest that it found, with the ceramic's lower half held and the film's outer layers rigid. There is no dipole correction. Each material's crystal and surface energy, and an insulator's band edges, were calculated once beforehand, and aren't among this design's timed runs.", "check_against_measurements": {"summary": "The work of adhesion was compared with published wetting, mostly read at second hand (Harding 1970, Ogino 1973, Li 1992, Gladkikh 2015, and others). Nearly all is of liquid drops, whose works were divided by 0.78, the median ratio of the liquids' measured tensions to the calculated surface energies. On 46 pairs, changes were 0.73 J/m² off, against 0.84 for predicting none, but changes of substrate alone were no better than predicting none, and Fe, Co and Ni on silica came out about 1 J/m² too low. So the least change is supported only for a change of metal. A single contact angle, fitted to all pairs, does better, at 0.60. Pairs that reacted in the laboratory were left out, though some are allowed here, such as Ti on MgO. The angle was not scored, and the height and the barrier are unchecked. Three pairs that were found later, on Y₂O₃ and BaTiO₃, were missed by 0.4 to 0.6 J/m², and leave those figures nearly as they are. Only 16 of the listed crystals were compared, so the rest are unchecked, as are films of Sb, Bi and compounds.", "properties": {"work of adhesion": {"bar": "missed, with an error in a change of 0.73 J/m² where at most 0.45 was allowed, and 73% of signs right where 80% were needed", "least_change_taken_as_resolved": "0.8 J/m²"}}, "failed": {"a work of adhesion's change between two substrates": "an error in a change of 0.68 J/m², against a bar of 0.45 and 0.60 for predicting no change"}}, "work_of_adhesion_J_per_m2": 1.29, "work_to_part_J_per_m2": 1.29, "work_to_part_before_sides_relax_J_per_m2": 1.64, "work_to_part_by_PET_MAD_J_per_m2": 0.92, "given_back_as_sides_relax_J_per_m2": {"film": 0.08, "ceramic": 0.27}, "contact_angle_degrees": 130, "metal_surface_energy_J_per_m2": 3.64, "ceramic_surface_energy_mean_of_both_faces_J_per_m2": 1.4, "first_layer_above_highest_ceramic_atom_angstrom": 2.13, "first_layer_to_nearest_ceramic_atom": {"Os–O": {"least_angstrom": 2.04, "mean_angstrom": 3.13, "film_atoms": 12, "film_atoms_near_the_least": 3, "near_means_within_angstrom": 0.35}, "Os–Y": {"least_angstrom": 2.82, "mean_angstrom": 3.64, "film_atoms": 12, "film_atoms_near_the_least": 2, "near_means_within_angstrom": 0.35}, "Os–Si": {"least_angstrom": 3.29, "mean_angstrom": 4.45, "film_atoms": 12, "film_atoms_near_the_least": 3, "near_means_within_angstrom": 0.35}}, "in_the_top_angstrom_of_a_cell_of_the_bare_face": "4 O and 2 Y", "area_angstrom2": 75.7, "film_principal_strains": [0.0091, -0.0313], "angle_as_laid_between_film_shortest_in_plane_bond_and_face_shortest_repeat_degrees": 0.0, "k_mesh": [3, 3, 1], "electron_barrier_with_HSE06_edges_eV": 3.38, "ceramic_HSE06_gap_on_its_mesh_eV": 6.59, "barrier_range_over_the_middle_atoms_eV": 0.72, "barrier_definition": "The bulk's HSE06 conduction edge, lined up on the electrostatic potential at the slab's middle atoms, less the slab's r²SCAN+rVV10 Fermi level. The range is the span of those atoms' line-ups. That span is between single sites of a thin, relaxed slab, and isn't the mean's error. In 173 test designs the innermost atoms alone moved the mean by at most about 0.25 eV.", "bulk_HSE06_and_r2SCAN_edges_seconds_on_16_CPUs": 223, "crystals": ["Y₂SiO₅ is indexed in C2/c, with a = 14.403 Å, b = 6.693 Å, c = 10.373 Å, β = 122.2°, as DFT relaxed it. It started from the Crystallography Open Database's entry 1542007, which PET-MAD relaxed first."], "structure_relaxed_by_PET_MAD": {"cell_angstrom": [[0.085, 7.94, 0.0], [-9.538, 0.0, 0.0], [0.0, 0.0, 30.278]], "elements": ["O", "O", "Y", "O", "O", "Y", "O", "Si", "O", "Y", "Y", "O", "O", "O", "Si", "O", "O", "Si", "O", "O", "O", "Y", "Y", "O", "Si", "O", "Y", "O", "O", "Y", "O", "O", "O", "O", "Y", "O", "O", "Y", "O", "Si", "O", "Y", "Y", "O", "O", "O", "Si", "O", "O", "Si", "O", "O", "O", "Y", "Y", "O", "Si", "O", "Y", "O", "O", "Y", "O", "O", "Os", "Os", "Os", "Os", "Os", "Os", "Os", "Os", "Os", "Os", "Os", "Os", "Os", "Os", "Os", "Os", "Os", "Os", "Os", "Os", "Os", "Os", "Os", "Os", "Os", "Os", "Os", "Os", "Os", "Os", "Os", "Os", "Os", "Os", "Os", "Os", "Os", "Os", "Os", "Os", "Os", "Os", "Os", "Os", "Os", "Os", "Os", "Os"], "positions_angstrom": [[-7.999, 5.93, 5.5], [-3.49, 0.671, 5.676], [-0.515, 5.414, 5.823], [-5.55, 6.91, 6.27], [-6.074, 1.439, 6.547], [-7.879, 0.114, 6.346], [-2.186, 4.026, 6.318], [-4.835, 0.364, 6.511], [-0.557, 7.296, 6.732], [-6.557, 5.156, 7.059], [-1.949, 1.122, 7.151], [-9.173, 1.95, 7.126], [-9.205, 4.611, 7.642], [-4.619, 4.204, 7.642], [-2.986, 4.218, 7.715], [-4.214, 0.438, 8.06], [-7.638, 6.921, 8.176], [-8.74, 3.122, 8.179], [-7.147, 3.366, 8.405], [-2.71, 2.829, 8.592], [-2.463, 5.534, 8.537], [-0.366, 6.321, 9.042], [-5.153, 2.339, 9.008], [-1.608, 0.215, 9.237], [-7.025, 7.272, 9.664], [-9.395, 2.911, 9.652], [-3.55, 7.168, 9.814], [-5.685, 6.387, 9.869], [-6.86, 0.904, 9.85], [-1.734, 2.018, 10.497], [-8.217, 6.623, 10.564], [-3.86, 1.212, 10.728], [-5.629, 3.359, 10.972], [-1.227, 5.736, 11.117], [-7.735, 2.493, 11.134], [-2.658, 3.574, 11.884], [-3.751, 6.042, 11.839], [-5.887, 5.293, 11.914], [-0.075, 1.55, 11.996], [-2.422, 5.147, 12.063], [-7.872, 4.239, 12.48], [-4.325, 2.186, 12.688], [-9.093, 6.023, 12.648], [-7.03, 6.921, 13.281], [-6.652, 1.692, 12.977], [-2.36, 1.084, 13.246], [-0.76, 1.321, 13.442], [-1.866, 5.483, 13.582], [-5.289, 4.181, 13.768], [-6.478, 0.345, 13.913], [-4.862, 0.231, 14.068], [-0.255, 7.773, 13.975], [-0.313, 2.494, 14.48], [-7.614, 3.252, 14.595], [-2.821, 7.283, 14.66], [-8.857, 5.073, 14.902], [-4.59, 4.101, 15.257], [-7.312, 0.802, 15.229], [-1.474, 4.22, 15.458], [-3.422, 2.994, 15.06], [-3.793, 5.424, 15.819], [-8.7, 7.068, 15.725], [-5.951, 3.743, 16.117], [-1.332, 6.563, 16.165], [-10.82, 3.859, 18.351], [-10.817, 6.539, 18.206], [-13.226, 5.239, 18.204], [-15.617, 3.874, 18.208], [-10.777, 9.204, 18.314], [-13.228, 7.905, 18.309], [-15.608, 6.558, 18.315], [-17.971, 5.208, 18.32], [-13.111, 10.5, 18.292], [-15.566, 9.163, 18.318], [-17.93, 7.898, 18.394], [-17.961, 10.506, 18.32], [-10.01, 5.225, 20.416], [-10.008, 7.845, 20.418], [-12.375, 6.527, 20.367], [-14.773, 5.201, 20.368], [-9.95, 10.495, 20.454], [-12.351, 9.187, 20.419], [-14.753, 7.857, 20.429], [-17.14, 6.522, 20.444], [-12.429, 3.904, 20.402], [-14.722, 10.513, 20.383], [-17.108, 9.197, 20.464], [-17.163, 3.887, 20.414], [-10.827, 3.891, 22.622], [-10.799, 6.538, 22.622], [-13.197, 5.215, 22.622], [-15.596, 3.891, 22.622], [-10.77, 9.185, 22.622], [-13.169, 7.862, 22.622], [-15.567, 6.538, 22.622], [-17.966, 5.215, 22.622], [-13.141, 10.508, 22.622], [-15.539, 9.185, 22.622], [-17.938, 7.862, 22.622], [-17.909, 10.508, 22.622], [-10.018, 5.215, 24.778], [-9.99, 7.862, 24.778], [-12.388, 6.538, 24.778], [-14.787, 5.215, 24.778], [-9.961, 10.508, 24.778], [-12.36, 9.185, 24.778], [-14.758, 7.862, 24.778], [-17.157, 6.538, 24.778], [-12.416, 3.891, 24.778], [-14.73, 10.508, 24.778], [-17.129, 9.185, 24.778], [-17.185, 3.891, 24.778]]}, "structure_relaxed_by_DFT": {"cell_angstrom": [[0.085, 7.94, 0.0], [-9.538, 0.0, 0.0], [0.0, 0.0, 30.278]], "elements": ["O", "O", "Y", "O", "O", "Y", "O", "Si", "O", "Y", "Y", "O", "O", "O", "Si", "O", "O", "Si", "O", "O", "O", "Y", "Y", "O", "Si", "O", "Y", "O", "O", "Y", "O", "O", "O", "O", "Y", "O", "O", "Y", "O", "Si", "O", "Y", "Y", "O", "O", "O", "Si", "O", "O", "Si", "O", "O", "O", "Y", "Y", "O", "Si", "O", "Y", "O", "O", "Y", "O", "O", "Os", "Os", "Os", "Os", "Os", "Os", "Os", "Os", "Os", "Os", "Os", "Os", "Os", "Os", "Os", "Os", "Os", "Os", "Os", "Os", "Os", "Os", "Os", "Os", "Os", "Os", "Os", "Os", "Os", "Os", "Os", "Os", "Os", "Os", "Os", "Os", "Os", "Os", "Os", "Os", "Os", "Os", "Os", "Os", "Os", "Os", "Os", "Os"], "positions_angstrom": [[-7.999, 5.93, 5.5], [-3.49, 0.671, 5.676], [-0.515, 5.414, 5.823], [-5.55, 6.91, 6.27], [-6.074, 1.439, 6.547], [-7.879, 0.114, 6.346], [-2.186, 4.026, 6.318], [-4.835, 0.364, 6.511], [-0.557, 7.296, 6.732], [-6.557, 5.156, 7.059], [-1.949, 1.122, 7.151], [-9.173, 1.95, 7.126], [-9.205, 4.611, 7.642], [-4.619, 4.204, 7.642], [-2.986, 4.218, 7.715], [-4.214, 0.438, 8.06], [-7.638, 6.921, 8.176], [-8.74, 3.122, 8.179], [-7.147, 3.366, 8.405], [-2.71, 2.829, 8.592], [-2.463, 5.534, 8.537], [-0.366, 6.321, 9.042], [-5.153, 2.339, 9.008], [-1.608, 0.215, 9.237], [-7.025, 7.272, 9.664], [-9.395, 2.911, 9.652], [-3.55, 7.168, 9.814], [-5.685, 6.387, 9.869], [-6.86, 0.904, 9.85], [-1.734, 2.018, 10.497], [-8.217, 6.623, 10.564], [-3.86, 1.212, 10.728], [-5.622, 3.364, 10.959], [-1.229, 5.748, 11.107], [-7.73, 2.497, 11.128], [-2.643, 3.582, 11.886], [-3.769, 6.026, 11.793], [-5.898, 5.297, 11.904], [-0.071, 1.534, 11.975], [-2.429, 5.164, 12.055], [-7.871, 4.246, 12.451], [-4.312, 2.197, 12.692], [-9.099, 6.034, 12.641], [-7.036, 6.924, 13.287], [-6.635, 1.694, 12.948], [-2.356, 1.092, 13.244], [-0.752, 1.322, 13.429], [-1.895, 5.532, 13.57], [-5.31, 4.201, 13.769], [-6.467, 0.354, 13.897], [-4.85, 0.223, 14.031], [-0.258, 7.78, 13.979], [-0.299, 2.513, 14.439], [-7.599, 3.266, 14.552], [-2.814, 7.324, 14.709], [-8.857, 5.074, 14.835], [-4.586, 4.108, 15.246], [-7.298, 0.824, 15.208], [-1.46, 4.234, 15.397], [-3.418, 3.011, 15.01], [-3.787, 5.421, 15.844], [-8.641, 7.056, 15.679], [-5.937, 3.74, 16.118], [-1.29, 6.534, 16.154], [-10.809, 3.848, 18.324], [-10.789, 6.52, 18.19], [-13.207, 5.226, 18.204], [-15.602, 3.863, 18.209], [-10.756, 9.183, 18.302], [-13.208, 7.886, 18.306], [-15.6, 6.54, 18.303], [-17.949, 5.186, 18.31], [-13.09, 10.472, 18.282], [-15.554, 9.141, 18.3], [-17.908, 7.882, 18.365], [-17.952, 10.492, 18.319], [-10.011, 5.205, 20.41], [-9.985, 7.833, 20.411], [-12.371, 6.517, 20.369], [-14.77, 5.193, 20.368], [-9.95, 10.49, 20.416], [-12.353, 9.166, 20.391], [-14.749, 7.843, 20.394], [-17.137, 6.512, 20.419], [-12.415, 3.886, 20.395], [-14.72, 10.501, 20.376], [-17.113, 9.174, 20.438], [-17.165, 3.875, 20.401], [-10.829, 3.88, 22.553], [-10.801, 6.527, 22.553], [-13.199, 5.203, 22.553], [-15.598, 3.88, 22.553], [-10.773, 9.173, 22.553], [-13.171, 7.85, 22.553], [-15.57, 6.527, 22.553], [-17.968, 5.203, 22.553], [-13.143, 10.497, 22.553], [-15.541, 9.173, 22.553], [-17.94, 7.85, 22.553], [-17.912, 10.497, 22.553], [-10.02, 5.203, 24.709], [-9.992, 7.85, 24.709], [-12.39, 6.527, 24.709], [-14.789, 5.203, 24.709], [-9.964, 10.497, 24.709], [-12.362, 9.174, 24.709], [-14.761, 7.85, 24.709], [-17.159, 6.527, 24.709], [-12.419, 3.88, 24.709], [-14.732, 10.497, 24.709], [-17.131, 9.174, 24.709], [-17.188, 3.88, 24.709]]}, "run_times": ["search of a film's placings with PET-MAD (112 atoms): 177 s on 16 vCPUs (AMD EPYC).", "r²SCAN+rVV10 relaxation of a slab, 5 runs (48 to 112 atoms): 36 to 221 s each on 16 vCPUs (AMD EPYC).", "r²SCAN+rVV10 levels of a slab (112 atoms): 69 s on 16 vCPUs (AMD EPYC)."]}